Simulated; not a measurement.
{"formula": "Hg2MnTe3", "space_group": "P3m1", "property": "magnetic ground state among collinear orders", "method": {"name": "r²SCAN+rVV10", "program": "dft", "known_error": "On insulators without a U in our tests, it told rightly whether a magnet has a net moment or is an antiferromagnet in 124 of 135, missed measured ordered moments by 0.4 μB on average, and gave an order to 9 of 22 that really have none. Its competing phases and elements may have used any of our builds. Put on one zero, their energies agreed within 0.13 meV per atom in nine of ten, but about one magnetic run in fifty ended in another state."}, "notes": ["The moments are spins alone, and a site's is that within a sphere whose radius is about 0.4 of its atom's shortest bond.", "The values with spin–orbit coupling rest on a further run, with no atom moved and the spins started along c. All the others leave it out.", "The ground state's two gaps alone don't show whether spin–orbit coupling has inverted the bands."], "caution": "Some of these results are doubtful; see the notes after them.", "structure": {"cell": {"a": 4.565, "c": 11.102}, "sites": [["Hg", "1a", 0, 0, 0], ["Hg", "1b", "1/3", "2/3", 0.3419], ["Mn", "1c", "2/3", "1/3", 0.6654], ["Te", "1a", 0, 0, 0.2533], ["Te", "1b", "1/3", "2/3", 0.5972], ["Te", "1c", "2/3", "1/3", 0.9101]], "relaxed_in": "r²SCAN+rVV10", "starting_structure": "a calculated one from the Materials Project"}, "values": {"magnetic_order": "antiferromagnetic", "kind_of_order_is_decided_in_this_method": true, "net_moment_μB_per_formula_unit": 0.0, "site_moments_μB": {"Mn": [4.36, -4.36]}, "with_spin_orbit": {"sizes_of_spin_moments_μB": {"Mn": 4.36}}, "without_it_on_the_same_k_points": {"sizes_of_spin_moments_μB": {"Mn": 4.36}}, "list_of_orders": [{"order": "the ground state's order (spins opposed in 2/3 of the Mn–Mn pairs at 4.58 Å and none at 11.10 Å)", "energy_meV_per_magnetic_atom": -42}, {"order": "spins opposed in 2/3 of the Mn–Mn pairs at 4.58 Å and all at 11.10 Å", "energy_meV_per_magnetic_atom": -41}, {"order": "spins opposed in none of the Mn–Mn pairs at 4.58 Å and all at 11.10 Å", "energy_meV_per_magnetic_atom": -4.1}, {"order": "parallel spins", "energy_meV_per_magnetic_atom": 0}]}, "ground_state": {"method": "r²SCAN+rVV10", "program": "dft", "energy_above_hull_meV_per_atom": 17}, "notes_on_the_results": {"notes": ["By their coarse meshes of k-points, the list's energies can be several meV off.", "Spins are opposed in 2/3 of the Mn–Mn pairs at 4.56 Å. The spins form alternating (100) layers, 4.0 Å apart.", "This is the lowest state found from four collinear starts. The list's distances and energies, per Mn, are from rougher runs with fewer k-points, on the structure relaxed from parallel spins. With the two compared states relaxed and with the full k-points, this state lies 41 meV per Mn below parallel spins.", "By our own fit to the orders' energies, the Mn–Mn pairs at 4.58 Å favour opposed spins, yet this order has 1/3 of them parallel. So a non-collinear order, which this search leaves out, may be lower.", "In its magnetic order, a distortion strains the crystal by up to 0.3% and shifts atoms by up to 0.02 Å, which is averaged out in the structure that is given.", "Calculated moments can open a gap as narrow as this crystal's in one that is really a metal, as r²SCAN's do in TaSe₂, though a real gap may also be wider."]}}